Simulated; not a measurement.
{"formula": "Na2Si2O5", "space_group": "P2_1/c", "property": "electronic permittivity and Born charges", "method": {"name": "HSE06 perturbation theory, with the ions held, on the structure from r²SCAN", "program": "dft", "known_error": "In our tests of HSE06 on 19 crystals without moments, the electronic permittivity was typically 2% from the measured one, and at worst 35% too low."}, "notes": ["The indices and the reflectance, at normal incidence, hold well below the gap and above the vibrations, and the polarisability is by Clausius and Mossotti's relation. A single permittivity is a mean over directions, and the single index and the reflectance follow from the mean electronic permittivity. The principal indices are listed lowest first, and the birefringence is their spread.", "Tensors have x along a and y in the plane of a and b, and a Born tensor is that of the atom at its site's listed position, with a row for each direction of the field. An element's sites are numbered in the structure's order.", "The structure's stability wasn't tested in HSE06.", "The remaining notes are on the crystal's structure and ground state.", "The gap in r²SCAN is typically 20 to 30% too narrow, by our tests."], "values": {"electronic_permittivity": 2.26, "refractive_index": 1.5, "principal_refractive_indices": [1.494, 1.504, 1.509], "birefringence": 0.015, "reflectance_below_the_gap": 0.04, "electronic_polarisability_Å3_per_formula_unit": 8.22, "electronic_permittivity_tensor": [[2.26, 0, 0], [0, 2.28, 0], [0, 0, 2.23]], "born_charges_e": [{"site": "Na1", "mean": 1.05, "tensor": [[1.02, -0.01, 0], [-0.01, 1.05, 0.02], [0.09, 0.01, 1.08]]}, {"site": "Na2", "mean": 1.06, "tensor": [[0.99, 0, -0.07], [0.01, 1.03, 0.02], [-0.12, 0, 1.17]]}, {"site": "Si1", "mean": 3.05, "tensor": [[3.29, 0.3, 0.11], [-0.15, 3.18, 0.15], [-0.11, -0.05, 2.67]]}, {"site": "Si2", "mean": 3.02, "tensor": [[3.04, -0.26, -0.03], [0.02, 3.19, -0.21], [0.15, 0.14, 2.82]]}, {"site": "O1", "mean": -1.71, "tensor": [[-1.75, 0.7, 0.34], [0.7, -2.28, -0.28], [0.28, -0.18, -1.1]]}, {"site": "O2", "mean": -1.56, "tensor": [[-1.42, 0.06, 0.13], [-0.01, -1.4, -0.08], [0.1, -0.11, -1.85]]}, {"site": "O3", "mean": -1.69, "tensor": [[-2.52, 0.28, -0.59], [0.19, -1.07, 0.13], [-0.4, 0.05, -1.48]]}, {"site": "O4", "mean": -1.53, "tensor": [[-1.42, 0.02, -0.17], [0.05, -1.42, 0.04], [-0.14, 0.1, -1.77]]}, {"site": "O5", "mean": -1.69, "tensor": [[-1.22, -0.39, 0.27], [-0.34, -2.29, 0.67], [0.14, 0.51, -1.55]]}]}, "measured": ["Measured: refractive index 1.5 (monoclinic, at 589 nm, least principal value).", "Measured: refractive index 1.515 (monoclinic, at 589 nm, greatest principal value)."], "structure": {"cell": {"a": 8.109, "b": 4.835, "c": 12.255, "beta": 104.01}, "sites": [["Na", "4e", 0.1204, 0.2467, 0.0565], ["Na", "4e", 0.363, 0.7246, 0.5275], ["Si", "4e", 0.0975, 0.7031, 0.2232], ["Si", "4e", 0.4728, 0.6817, 0.8183], ["O", "4e", 0.0485, 0.1252, 0.7326], ["O", "4e", 0.1103, 0.7323, 0.5986], ["O", "4e", 0.2743, 0.7457, 0.8202], ["O", "4e", 0.4055, 0.244, 0.5629], ["O", "4e", 0.4837, 0.1469, 0.2865]], "relaxed_in": "r²SCAN", "starting_structure": "a measured one from the Crystallography Open Database"}, "ground_state": {"method": "r²SCAN", "program": "dft", "energy_above_hull_meV_per_atom": 0, "magnetic_order": "none"}, "run_times": {"this_property": ["HSE06 single point (36 atoms, 9 k-points): 13 s on 16 vCPUs (AMD EPYC).", "HSE06 DFPT permittivity and Born charges with their ground state (36 atoms, 9 k-points, further k-points of its own for the field's response): 2.6 min on 16 vCPUs (Intel Xeon).", "Together these used 45 vCPU-minutes."]}}